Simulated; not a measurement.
{"property": "XPS core-level shifts at a defect", "host": "bulk 2H-WS₂", "formula": "WS2", "space_group": "P6_3/mmc", "defect": "a vacancy of W next to a vacancy of W", "symbol": "v_W–v_W(0)", "charge": 0, "series": ["Core-level shifts of the host's atoms around native defects in bulk 2H-WS₂"], "method": "Every value is calculated by DFT, and not measured, in the plane-wave PAW program VASP 6.6.1. The cell has 120 sites, on the measured lattice (Schutte et al., Journal of Solid State Chemistry, 1987, doi:10.1016/0022-4596(87)90057-0), with one mean-value k-point, a cutoff of 320 eV and the PAW files S_GW and W_sv. The start is the lowest state of this charge in an earlier search of many sites, shapes and spins, in r²SCAN and HSE06. Its relaxation is in the meta-GGA r²SCAN, as a closed shell. That state's bonds, charges and core levels are used to choose at most three atoms, within 5.5 Å of the defect. On that structure, r²SCAN, the screened hybrid HSE06 and the GGA PBEsol give each one's binding energy as the difference of two total energies (ΔSCF), without and with a whole core hole. Its electron leaves the cell, the valence electrons relax, and the atoms and the other core electrons are held. The hole has no spin, and there is no spin–orbit coupling. Such an energy holds a constant of the PAW file, so only its shift is given, from a reference in the same supercell. Our own code aligns each cell with the perfect one by its far atoms' core levels, and takes out the potential of a charged defect's images, as Kumagai and Oba's point charges (Phys. Rev. B 89, 195205) in the crystal's calculated static permittivity. Bader charges are from critic2, with the smooth valence density summed in the whole density's basins, so they can differ from all-electron ones. The warm-ups start from neutral atoms' density, which in a charged cell draws a harmless warning from VASP's mixer (BRMIX).", "definitions": "A positive shift is to a higher binding energy. It's that between two peaks of one sample, with one Fermi level, in the limit of few defects. A defect that moves the Fermi level also moves all the peaks together, which isn't counted. A charged defect's own potential is counted, with no screening by free carriers or by a nearby defect of the other sign. The initial-state part is from the Kohn–Sham core level in the ground state, and the screening part is the rest, which is negative where the electrons screen the hole better than at the reference. The final state is the one that an SCF with a closed shell reached, and there are no satellites, widths or intensities. Few atoms lie beside a dilute defect, so a shift doesn't show that its peak could be seen. A small v is a vacancy.", "lab_check": "This method missed its lab check, whose mark was a mean miss of 25%. On 36 shifts of a host's atom with one or two known bonds changed, r²SCAN's mean miss was 0.63 eV, or 56% of the measured shifts' mean size (59% in HSE06 and 52% in PBEsol). Of the 34 that were measured at 0.3 eV or more, it gave 33 the right sign and 1 almost no shift, but it gave the smaller shift of Si–H in silicon the wrong sign. All are lines of O, C, Si, Ge or As, so no metal's line was checked, and none was measured at a lone defect in a bulk crystal. They are of the same bond at a surface, at an interface or in a film, where its strain, screening and charge differ. Our shift was too large in 13 of the 14 where our defect was charged (mostly O–H), and too small in 15 of the 22 where it was neutral. On 6 shifts between two forms of a guest, mostly in heavily doped or implanted samples, r²SCAN's mean miss was 2.55 eV (89%), with every sign right. Most of that miss is from two shifts in SiO₂ between forms of opposite charge, which it made about 2.5 times too large.", "known_error": "In our tests in r²SCAN, a cell about twice as large moved 35 shifts at 16 charged defects by a mean 0.02 eV (1.5% of their mean size) and at most 0.08, and 12 shifts at 6 neutral ones by a mean 0.04 eV (6%) and at most 0.15, at a deep defect in silicon. A cutoff of 600 eV with harder PAW files for the light elements moved 20 shifts by a mean 0.01 eV (0.7%). Like atoms' core levels in the perfect cells differ by up to 0.04 eV, and mostly by under 0.01, so a shift of under 0.1 eV means little. Searching 61 defects again, with three times the random moves, found a lower state at 7 of their 183 stable charges (4%).", "notes": ["In our tests on a few gas molecules, the frozen core of this PAW file for S made S 2p shifts about 6% larger than all-electron ΔSCF's in PySCF."], "lines": [{"line": "S 2p", "atom": "S2", "which": "the S whose bonds the defect changes most, or one of several such, which is bonded to the defect's own S", "neighbours_in_r²SCAN": "1 S at 2.10 Å and 1 W at 2.33 Å", "Bader_charge_in_r²SCAN_e": -0.21, "against": "the line of S in the perfect crystal", "no_value": {"r²SCAN": "With the core hole, the far atoms feel about half of the usual charge or less, by a rough test of ours. So unless a filled defect level is only polarised, the valence band may have given the defect much of an electron, leaving a hole spread over the cell, whose energy this cell can't give."}}, {"line": "W 4f", "atom": "W12", "which": "the W whose bonds the defect changes most, or one of several such, which is on or near a site of its own, 2.8 Å from the nearest part of the defect", "neighbours_in_r²SCAN": "7 S at 2.39 to 2.83 Å", "Bader_charge_in_r²SCAN_e": 1.45, "against": "the line of W in the perfect crystal", "shift_eV": {"r²SCAN": 0.31, "HSE06": 0.36, "PBEsol": 0.26}, "agreement_between_methods": "The three methods agree on the sign. They span 0.10 eV, or 32% of their mean size.", "parts_in_r²SCAN_eV": {"initial_state": 0.36, "screening": -0.05}, "alignment_and_images_included_in_r²SCAN_eV": -0.28, "reference_sites_in_r²SCAN": [{"neighbours": "6 S at 2.40 Å", "Bader_charge_e": 1.36}]}, {"line": "S 2p", "atom": "S1", "which": "of the S at and around the defect, the one with the largest initial-state shift, which is part of the defect itself, on no site of S's own or sharing one", "neighbours_in_r²SCAN": "2 S at 2.10 to 2.57 Å and 2 W at 2.31 to 2.83 Å", "Bader_charge_in_r²SCAN_e": -0.15, "against": "the line of S in the perfect crystal", "no_value": {"r²SCAN": "With the core hole, the far atoms feel about half of the usual charge or less, by a rough test of ours. So unless a filled defect level is only polarised, the valence band may have given the defect much of an electron, leaving a hole spread over the cell, whose energy this cell can't give."}}], "structure_in_r²SCAN": {"shape": "One S lies between the sites, with 2 S at 2.10 to 2.57 Å and 2 W at 2.31 to 2.83 Å. A 6-fold site of W is empty, 2.78 Å from the S. A 3-fold site of S is empty, 1.60 Å from the S. A 6-fold site of W is empty, 1.03 Å from the S.", "largest_force_eV_per_Å": 0.03, "triplet_above_the_closed_shell_at_this_structure_and_k_point_eV": 0.46, "nearest_and_most_shifted_atoms": {"columns": "atom, x, y and z (Å from the defect's middle), Bader charge (e), and initial-state shift (eV; S 2p and W 4f) from its own site in the perfect crystal, or for one of the defect's own atoms from its reference", "rows": ["S1 -0.793 0.380 0.115 -0.15 +1.55", "S2 0.683 0.412 1.606 -0.21 +0.67", "S3 1.767 -2.192 -0.922 -0.63 -0.92", "S4 -2.858 0.380 1.926 -0.55 -0.24", "W5 0.255 2.405 0.485 +1.49 +0.48", "S6 3.362 0.547 -1.018 -0.60 -0.56", "S7 -1.274 -2.304 -0.992 -0.60 -0.77", "S8 3.459 0.519 2.073 -0.57 -0.51", "S9 -1.247 -2.368 2.112 -0.63 -1.02", "S10 -2.991 0.517 -1.206 -0.56 -0.41", "S11 1.808 -2.404 2.169 -0.63 -1.08", "W12 -2.864 2.282 0.416 +1.45 +0.36", "W13 4.968 -0.354 0.526 +1.47 +0.23", "W14 3.328 -3.186 0.532 +1.48 +0.14", "S15 1.834 3.203 -1.104 -0.69 +0.29", "W16 -4.465 -0.372 0.438 +1.44 +0.18"]}, "primitive_cell_Å": ["3.1530 0.0000 0.0000", "-1.5765 2.7306 0.0000", "0.0000 0.0000 12.3230"], "supercell_matrix": [[0, -4, 0], [1, 0, 1], [-5, -3, 0]], "nearest_image_Å": 12.6}, "run_times": ["r²SCAN relaxation in VASP, with core levels and a triplet's single point (118 atoms): 1,029 s on 16 vCPUs (AMD EPYC).", "r²SCAN relaxation of the perfect cell in VASP, with core levels (120 atoms): 368 s on 16 vCPUs (AMD EPYC).", "r²SCAN single point in VASP, and its Bader charges in critic2, 2 runs (118 to 120 atoms): 146 to 341 s each on 16 vCPUs (AMD EPYC).", "r²SCAN single points without a core hole and with each, in VASP, from a semilocal warm-up, 3 runs (118 to 120 atoms): 343 to 639 s each on 16 vCPUs (AMD EPYC, Intel Xeon).", "HSE06 single point without a core hole, in VASP, from a semilocal warm-up, 2 runs (118 to 120 atoms): 841 to 1,531 s each on 16 vCPUs (AMD EPYC).", "HSE06 single point with a core hole, in VASP, from a semilocal warm-up, 2 runs (118 to 120 atoms): 802 to 912 s each on 16 vCPUs (AMD EPYC).", "PBEsol single points without a core hole and with each, in VASP, from a semilocal warm-up, 2 runs (118 to 120 atoms): 298 to 417 s each on 16 vCPUs (AMD EPYC).", "PBEsol single point without a core hole, in VASP, from a semilocal warm-up (120 atoms): 90 s on 16 vCPUs (Intel Xeon)."]}